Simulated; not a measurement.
{"material": "amorphous SiO₂/largely crystalline HfO₂ with an oxide layer of 50% Be and 50% P", "family": "dipole layers between amorphous silica and largely crystalline hafnia", "design": {"dopant": "Be", "codopant": "P", "share": 50}, "added_cations_1e14_per_cm2": {"Be": 3.63, "P": 3.63}, "method": "Learned potentials made this structure. NEP89 quenched the two films, and PET-MAD relaxed them, and then, with every mass set to 25 u, melted the middle of the stack at 5000 K, held it at 3200 K for 4.5 ps, cooled it to 1400 K in 9 ps and then to 100 K, and relaxed it. r²SCAN at 500 eV (PAW, Γ point, dipole correction) then relaxed it for up to 12 steps, towards 0.12 eV/Å. Atoms tagged 0 stayed where the potentials put them, and those tagged 2 moved as one body. The undoped stacks' and crystalline oxides' values were calculated beforehand in the DFT code, with the same PAW files. A threshold shift is the vacuum step of a blank, which is the same stack with a layer of HfO₂, less this stack's. In trials with P alone, no chain of bonds joined the silica to the hafnia in 3 of 16 cells. The shift of such a cell is that of two separate faces with the oxide between them, and not of a bonded gate stack.", "check_against_measurements": "This method missed its check: for six elements, differences between mean shifts were 0.32 V off, where 0.25 was allowed and predicting no change gives 0.44. That supports a large change's direction, and not its size. The other quantities are unchecked. No measured shift was compared for Be. No measured shift was compared for P.", "limits": "There is no silicon channel, gate metal or fixed charge, and the layer was put at the interface by hand. The potentials have no explicit long-range electrostatics. PET-MAD's energies favour large dipoles more than r²SCAN's do, so it probably exaggerates differences between layers. The slab's free faces can set its gap. The melt's height is fixed by an assumed volume for each oxide, which the added thickness mostly repeats.", "note": "This is one small glass. Its step scatters from glass to glass by 0.6 to 1.2 V, depending on the layer, so only the mean of many is a prediction. A state's shares are as the DFT code divides it among the atoms, and another division would give other shares.", "zero_of_the_shifts": "The blank only adds HfO₂ to HfO₂, which should shift nothing, yet its vacuum step lies 0.26 ± 0.05 V from that of the stack with no layer, for an unknown cause. So the zero of these shifts is unsure by about that much, and those from the blank were mostly more negative than the measured ones. This layer's mean shift is negative from the blank and positive from the stack with no layer, so the calculation doesn't show which way it moves a threshold.", "threshold_shift_of_all_cells_V": {"mean": -0.254, "standard_error": 0.106, "cells": 126, "mean_from_the_stack_with_no_layer": 0.026}, "r2SCAN": {"vacuum_step_hafnia_less_silica_eV": -1.425, "slab_gap_eV": 3.902, "highest_filled_state_shares": {"O": 0.95, "Si": 0.0, "Hf": 0.05, "Be": 0.0, "P": 0.0}, "lowest_empty_state_shares": {"O": 0.37, "Si": 0.0, "Hf": 0.62, "Be": 0.0, "P": 0.0}, "threshold_shift_V": -0.432, "largest_force_left_eV_per_angstrom": 0.042, "dopants": {"Be": {"effective_coordination_number": 2.7, "oxygen_bond_angstrom": 1.538, "share_of_its_oxygens_on_Si": 0.82, "share_of_its_oxygens_on_Hf": 0.09}, "P": {"effective_coordination_number": 3.97, "oxygen_bond_angstrom": 1.538, "share_of_its_oxygens_on_Si": 0.19, "share_of_its_oxygens_on_Hf": 0.75}}, "Si_O_Si_bridges": 43, "oxygens_on_one_Si": 10, "O_O_bonds": 0}, "structure_from_the_learned_potentials": {"cell_angstrom": [10.5, 10.5, 29.0], "elements": "O O Si O Si O O O O O Si Si O O O O O O O Si O O Si O O O O O Si O O O O Si O Si O Si O O Si O O O Si O O O Si O Si Si Si Si Si O O O O O O O O O Si Si Si Si O Si O Si Hf O O O Hf Hf O O O O O O Hf Hf O O O O O O O O O O O O O O O Hf Hf O O Hf Hf O O Hf Hf O O O Hf O O Hf Hf Hf O Hf O O O O O Hf O O Hf Hf O Hf O O O O Hf Hf O O Hf Hf O Be O O O P P O O Be O O P Be P O O O O O O Be", "tags": "0001001101111000001110110011010100000101011001001011111111001111100000001122122121212221211112212222221121111222212211221121211222112111121211121111111111111111111111", "positions_angstrom": [[3.497, 2.172, 6.245], [4.709, 10.22, 8.572], [0.591, 2.062, 8.607], [7.466, 2.592, 9.262], [2.102, 1.363, 6.255], [1.678, 7.81, 5.147], [0.847, 1.918, 10.153], [3.391, 4.336, 12.192], [9.574, 1.588, 8.263], [8.673, 0.477, 10.442], [6.882, 4.007, 9.708], [9.357, 4.959, 11.422], [5.529, 4.028, 10.634], [1.025, 2.388, 5.59], [9.637, 4.157, 6.338], [4.038, 8.484, 5.799], [7.383, 0.137, 8.214], [5.687, 0.768, 6.405], [4.344, 6.596, 10.979], [4.185, 4.84, 10.906], [9.954, 6.202, 10.518], [10.448, 8.305, 8.88], [4.645, 1.014, 9.56], [7.966, 4.67, 10.669], [1.365, 6.654, 7.528], [8.922, 6.267, 7.959], [8.031, 7.867, 9.871], [2.268, 7.602, 9.78], [2.509, 8.99, 5.905], [8.777, 9.029, 12.15], [2.26, 10.498, 5.38], [5.884, 1.112, 10.613], [4.19, 7.248, 8.176], [8.236, 1.189, 9.082], [9.948, 6.637, 5.612], [6.011, 10.142, 7.546], [7.526, 5.428, 5.918], [3.535, 6.672, 9.501], [5.747, 3.474, 6.32], [4.864, 7.529, 13.426], [4.978, 2.168, 6.86], [9.779, 7.187, 14.492], [10.236, 3.691, 11.665], [4.911, 2.234, 8.503], [9.001, 5.64, 6.467], [6.975, 6.85, 12.022], [5.216, 6.1, 6.28], [1.629, 1.094, 7.804], [4.054, 4.166, 13.702], [0.963, 3.523, 7.967], [6.063, 6.501, 13.356], [9.358, 7.126, 9.281], [6.133, 0.274, 11.973], [3.325, 0.065, 11.979], [7.551, 8.216, 11.374], [3.347, 5.048, 9.515], [5.478, 4.984, 13.52], [3.375, 0.857, 10.547], [6.573, 4.87, 8.373], [2.074, 9.091, 7.458], [7.492, 0.733, 12.719], [6.286, 9.238, 11.435], [10.226, 0.982, 12.414], [4.754, 0.393, 12.831], [8.869, 0.172, 12.006], [6.244, 4.941, 6.766], [4.938, 7.596, 6.808], [1.471, 7.997, 8.453], [6.199, 8.6, 7.08], [1.042, 6.544, 5.929], [1.518, 5.007, 5.645], [0.704, 3.779, 6.365], [9.94, 6.467, 19.73], [4.125, 3.116, 19.282], [6.356, 6.521, 22.037], [9.856, 3.998, 21.848], [6.019, 3.889, 19.498], [8.105, 5.406, 22.33], [8.101, 9.285, 23.783], [9.717, 1.338, 18.785], [6.355, 3.997, 21.846], [5.473, 8.74, 19.293], [2.855, 6.52, 22.039], [7.536, 9.88, 17.773], [4.604, 5.407, 22.329], [1.104, 0.158, 22.315], [8.108, 6.846, 23.85], [6.864, 2.169, 19.487], [9.854, 1.278, 22.029], [0.671, 8.139, 19.648], [8.628, 8.076, 19.65], [1.139, 0.301, 20.21], [4.689, 5.422, 20.198], [4.602, 9.286, 23.787], [4.605, 6.845, 23.853], [7.938, 5.676, 20.251], [6.352, 9.249, 21.834], [4.603, 4.032, 23.799], [9.855, 6.524, 22.028], [4.603, 1.59, 23.844], [9.855, 9.252, 21.832], [6.356, 7.996, 23.42], [4.754, 7.605, 17.751], [4.518, 0.515, 20.214], [2.855, 9.247, 21.833], [6.818, 7.535, 20.116], [10.069, 2.932, 19.734], [0.098, 9.344, 17.364], [2.599, 0.909, 17.765], [1.104, 5.406, 22.328], [9.855, 7.994, 23.415], [1.106, 4.032, 23.8], [1.104, 1.59, 23.846], [6.775, 4.235, 17.713], [2.855, 7.995, 23.42], [2.854, 1.273, 22.028], [6.506, 6.668, 18.307], [2.803, 1.437, 19.68], [9.855, 2.74, 23.428], [6.354, 2.739, 23.426], [2.358, 0.807, 13.055], [9.854, 8.934, 15.522], [8.103, 4.032, 23.802], [3.051, 6.827, 18.641], [2.853, 3.996, 21.844], [10.294, 6.574, 17.779], [4.166, 2.675, 14.152], [4.603, 0.157, 22.314], [1.1, 6.845, 23.85], [6.354, 1.273, 22.032], [9.871, 9.896, 19.425], [2.868, 4.803, 19.353], [8.104, 1.59, 23.848], [1.425, 7.822, 17.826], [1.111, 5.45, 20.243], [1.527, 3.045, 19.535], [9.399, 4.429, 18.67], [1.103, 9.285, 23.786], [8.153, 5.552, 17.417], [8.104, 0.16, 22.314], [5.872, 8.606, 16.316], [8.001, 9.699, 15.353], [6.289, 0.325, 19.188], [2.854, 2.739, 23.424], [5.025, 0.447, 17.489], [0.163, 2.285, 11.402], [3.225, 8.999, 11.82], [3.499, 0.386, 15.465], [4.404, 6.145, 16.337], [7.32, 8.974, 16.552], [8.764, 6.067, 14.359], [2.986, 4.926, 14.721], [1.951, 6.725, 16.098], [4.115, 7.839, 12.159], [2.663, 4.598, 17.263], [8.996, 5.41, 13.0], [2.984, 5.593, 16.13], [3.653, 1.25, 14.173], [3.64, 0.122, 16.938], [3.267, 9.102, 17.252], [8.229, 7.715, 16.701], [0.416, 10.01, 14.43], [8.825, 5.091, 15.532], [8.045, 10.448, 20.262], [7.295, 6.616, 14.45], [0.873, 0.431, 13.372]]}, "structure_after_r2SCAN": {"cell_angstrom": [10.5, 10.5, 29.0], "elements": "O O Si O Si O O O O O Si Si O O O O O O O Si O O Si O O O O O Si O O O O Si O Si O Si O O Si O O O Si O O O Si O Si Si Si Si Si O O O O O O O O O Si Si Si Si O Si O Si Hf O O O Hf Hf O O O O O O Hf Hf O O O O O O O O O O O O O O O Hf Hf O O Hf Hf O O Hf Hf O O O Hf O O Hf Hf Hf O Hf O O O O O Hf O O Hf Hf O Hf O O O O Hf Hf O O Hf Hf O Be O O O P P O O Be O O P Be P O O O O O O Be", "tags": "0001001101111000001110110011010100000101011001001011111111001111100000001122122121212221211112212222221121111222212211221121211222112111121211121111111111111111111111", "positions_angstrom": [[3.497, 2.172, 6.245], [4.709, 10.22, 8.572], [0.591, 2.062, 8.607], [7.48, 2.604, 9.27], [2.102, 1.363, 6.255], [1.678, 7.81, 5.147], [0.879, 1.909, 10.146], [3.543, 4.51, 12.302], [9.574, 1.588, 8.263], [8.72, 0.518, 10.449], [6.906, 4.023, 9.716], [9.392, 4.978, 11.416], [5.552, 4.056, 10.639], [1.025, 2.388, 5.59], [9.637, 4.157, 6.338], [4.038, 8.484, 5.799], [7.383, 0.137, 8.214], [5.687, 0.768, 6.405], [4.458, 6.695, 10.973], [4.261, 4.938, 10.951], [9.967, 6.218, 10.503], [10.448, 8.305, 8.88], [4.671, 1.016, 9.562], [7.984, 4.687, 10.688], [1.365, 6.654, 7.528], [8.922, 6.267, 7.959], [8.055, 7.91, 9.863], [2.287, 7.663, 9.792], [2.509, 8.99, 5.905], [8.883, 9.086, 12.136], [2.26, 10.498, 5.38], [5.936, 1.103, 10.586], [4.19, 7.248, 8.176], [8.236, 1.189, 9.082], [9.948, 6.637, 5.612], [6.011, 10.142, 7.546], [7.526, 5.428, 5.918], [3.564, 6.742, 9.543], [5.747, 3.474, 6.32], [5.049, 7.576, 13.469], [4.978, 2.168, 6.86], [10.025, 7.238, 14.401], [10.271, 3.703, 11.631], [4.911, 2.234, 8.503], [9.001, 5.64, 6.467], [7.144, 6.908, 12.063], [5.216, 6.1, 6.28], [1.629, 1.094, 7.804], [4.294, 4.287, 13.758], [0.963, 3.523, 7.967], [6.276, 6.579, 13.42], [9.36, 7.135, 9.272], [6.225, 0.325, 11.97], [3.42, 0.124, 12.026], [7.65, 8.276, 11.383], [3.343, 5.123, 9.613], [5.738, 5.049, 13.562], [3.427, 0.878, 10.575], [6.573, 4.87, 8.373], [2.074, 9.091, 7.458], [7.58, 0.798, 12.71], [6.365, 9.274, 11.479], [10.318, 1.017, 12.431], [4.864, 0.485, 12.848], [8.957, 0.223, 12.01], [6.244, 4.941, 6.766], [4.938, 7.596, 6.808], [1.471, 7.997, 8.453], [6.199, 8.6, 7.08], [1.042, 6.544, 5.929], [1.518, 5.007, 5.645], [0.704, 3.779, 6.365], [10.389, 6.674, 19.751], [4.576, 3.351, 19.333], [6.81, 6.738, 22.07], [10.31, 4.215, 21.88], [6.472, 4.112, 19.564], [8.559, 5.622, 22.362], [8.555, 9.501, 23.816], [10.163, 1.553, 18.807], [6.81, 4.213, 21.878], [5.949, 8.973, 19.296], [3.309, 6.737, 22.071], [8.006, 10.087, 17.763], [5.059, 5.623, 22.362], [1.558, 0.375, 22.348], [8.562, 7.062, 23.882], [7.31, 2.392, 19.529], [10.308, 1.494, 22.062], [1.117, 8.356, 19.704], [9.067, 8.282, 19.672], [1.583, 0.534, 20.24], [5.151, 5.657, 20.249], [5.057, 9.502, 23.82], [5.059, 7.062, 23.885], [8.378, 5.884, 20.276], [6.806, 9.466, 21.866], [5.057, 4.248, 23.831], [10.309, 6.74, 22.06], [5.057, 1.807, 23.876], [10.309, 9.468, 21.864], [6.81, 8.212, 23.452], [5.224, 7.821, 17.754], [4.989, 0.737, 20.232], [3.309, 9.463, 21.866], [7.256, 7.752, 20.148], [10.527, 3.128, 19.77], [0.561, 9.531, 17.382], [3.07, 1.136, 17.815], [1.558, 5.623, 22.361], [10.309, 8.21, 23.447], [1.56, 4.249, 23.833], [1.558, 1.806, 23.879], [7.198, 4.446, 17.767], [3.309, 8.212, 23.453], [3.308, 1.489, 22.06], [6.932, 6.872, 18.345], [3.261, 1.664, 19.73], [10.309, 2.956, 23.46], [6.808, 2.955, 23.458], [2.49, 0.928, 13.082], [10.32, 8.901, 15.565], [8.558, 4.248, 23.834], [3.542, 7.047, 18.686], [3.307, 4.213, 21.877], [10.76, 6.806, 17.805], [4.392, 2.782, 14.144], [5.057, 0.373, 22.346], [1.554, 7.061, 23.882], [6.808, 1.49, 22.064], [10.307, 10.111, 19.426], [3.321, 5.032, 19.41], [8.558, 1.806, 23.88], [1.912, 8.067, 17.918], [1.567, 5.682, 20.277], [1.98, 3.268, 19.579], [9.858, 4.64, 18.718], [1.557, 9.501, 23.818], [8.579, 5.727, 17.46], [8.558, 0.376, 22.347], [6.34, 8.82, 16.307], [8.526, 9.812, 15.356], [6.751, 0.551, 19.179], [3.309, 2.955, 23.456], [5.483, 0.672, 17.466], [0.217, 2.304, 11.396], [3.352, 9.053, 11.911], [3.873, 0.534, 15.492], [4.806, 6.355, 16.349], [7.792, 9.163, 16.559], [8.984, 6.14, 14.354], [3.313, 5.085, 14.823], [2.364, 6.975, 16.147], [4.288, 7.914, 12.212], [3.054, 4.841, 17.338], [9.102, 5.422, 13.012], [3.374, 5.818, 16.19], [3.92, 1.352, 14.168], [4.081, 0.338, 16.966], [3.73, 9.32, 17.318], [8.651, 7.866, 16.74], [0.723, 9.996, 14.378], [9.113, 5.205, 15.556], [8.484, 10.658, 20.277], [7.526, 6.717, 14.503], [1.015, 0.517, 13.358]]}, "run_times": ["melt and quench of 2 cells with the learned potential PET-MAD, 64 runs (166 atoms): 2,256 to 5,092 s each on 4 vCPUs (AMD EPYC, Intel Xeon).", "r²SCAN relaxation, 126 runs (166 atoms): 120 to 810 s each on 16 vCPUs (AMD EPYC, Intel Xeon).", "HSE06 single point, 4 runs (166 atoms): 592 to 668 s each on 16 vCPUs (AMD EPYC, Intel Xeon)."]}